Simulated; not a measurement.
{"formula": "MnPdAl2", "space_group": "P4/mmm", "property": "relaxed structure and formation energy", "method": {"name": "r²SCAN", "program": "dft", "known_error": "On magnetic metals in our tests, it missed measured formation enthalpies by 0.08 eV per atom and volumes by 2% on average. Its competing phases and elements may have used any of our builds. Put on one zero, their energies agreed within 0.13 meV per atom in nine of ten, but about one magnetic run in fifty ended in another state."}, "notes": ["A learned potential took the relaxation's first steps, and DFT finished it. No distortion of lower symmetry was looked for, except any that an order of spins or orbitals brings, so the crystal may be unstable against one.", "The hull is built from a list of measured and predicted phases of these elements, in the same method. Most of those were relaxed by a learned potential and then loosely by DFT, which in a few left the potential's cell as it was.", "In our tests the cohesive energies of 22 transition metals missed by 0.4 eV per atom on average, and a compound carries its elements' errors in proportion.", "The states at the Fermi level are averaged over about 0.1 eV.", "The formation energy is relative to antiferromagnetic δ-Mn (lower in r²SCAN than its usual form), fcc Pd (ferromagnetic in r²SCAN, unlike the real metal; the moments lower that metal by about 10 meV per Pd atom) and fcc Al.", "r²SCAN can give a metal moments that are too large, or that the real one lacks, and can choose the wrong order."], "structure": {"cell": {"a": 4.176, "c": 3.246}, "sites": [["Mn", "1a", 0, 0, 0], ["Pd", "1c", 0.5, 0.5, 0], ["Al", "2e", 0, 0.5, 0.5]], "relaxed_in": "r²SCAN", "before_relaxation": {"source": "a calculated one from the Alexandria database", "space_group": "P4/mmm", "cell": {"a": 4.345, "c": 2.927}, "sites": [["Mn", "1a", 0, 0, 0], ["Pd", "1c", 0.5, 0.5, 0], ["Al", "2e", 0, 0.5, 0.5]]}}, "values": {"formation_energy_eV_per_atom": -0.573, "energy_above_hull_meV_per_atom": 52, "cohesive_energy_eV_per_atom": 4.2, "band_gap_eV": 0.0, "states_at_fermi_level_per_eV_per_atom": 0.41, "unenhanced_sommerfeld_coefficient_mJ_per_K2_per_mol_of_atoms": 0.96, "density_g_per_cm3": 6.32, "volume_Å3_per_atom": 14.15, "magnetic_order": "ferromagnetic", "kind_of_order_is_decided_in_this_method": true, "net_moment_μB_per_formula_unit": 3.25, "dimensions_of_bonding": 3, "is_polar": false, "nearest_neighbours_Å": {"Mn–Al": 2.64, "Pd–Al": 2.64}, "neighbours": {"Mn": "8 Al at 2.64 Å and 4 Pd at 2.95 Å", "Pd": "8 Al at 2.64 Å and 4 Mn at 2.95 Å", "Al": "4 Mn at 2.64 Å, 4 Pd at 2.64 Å and 4 Al at 2.95 Å"}, "shortest_distances_of_other_pairs_Å": {"Mn–Mn": 3.25, "Pd–Pd": 3.25}, "lowest_mixture_of_other_formulas": [{"formula": "MnAl", "space_group": "P4/mmm", "share_of_atoms": 0.5, "formation_energy_eV_per_atom": -0.324, "structure_is_from": "the Materials Project"}, {"formula": "PdAl", "space_group": "P2_13", "share_of_atoms": 0.5, "formation_energy_eV_per_atom": -0.926, "structure_is_from": "the Materials Project"}], "energy_above_that_mixture_meV_per_atom": 52}, "notes_on_the_results": {"notes": ["Another structure of this formula, one built by analogy with a form of MnNiAl₂, in space group P4/mmm too but with its atoms arranged differently, lies 19 meV per atom below the crystal. That structure has a formation energy of −0.592 eV per atom and 14.1 Å³ per atom, and is listed with 4 atoms in its primitive cell. On its own mesh of k-points, that structure's gap is zero in r²SCAN."]}, "run_times": {"relaxation_and_ground_state": ["The learned potential PET-OMat, first guess at the structure, which DFT may not use (4 atoms): 8 s on 4 vCPUs (AMD EPYC).", "r²SCAN single point, 17 runs (spin-polarised): from 7 s (4 atoms, 160 k-points) to 37 s (16 atoms, 144 k-points, light settings) on 4 vCPUs, summing to 4.3 min.", "r²SCAN single point, 3 runs (16 atoms, spin-polarised): from 9 s (144 k-points, light settings) to 18 s (396 k-points) on 16 vCPUs, summing to 37 s.", "r²SCAN relaxation, 2 runs (4 atoms, 686 k-points, spin-polarised): 9 s (2 steps) and 26 s (9 steps) on 4 vCPUs.", "r²SCAN relaxation, 6 runs (spin-polarised): from 8 s (8 atoms, 384 k-points, 5 steps) to 32 s (16 atoms, 396 k-points, 5 steps) on 16 vCPUs (AMD EPYC), summing to 87 s.", "r²SCAN single point with band energies (4 atoms, 3,630 k-points, bands at 333 k-points, spin-polarised): 12 s on 16 vCPUs (Intel Xeon).", "Together these used 56 vCPU-minutes."]}}